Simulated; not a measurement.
{"formula": "NiO", "space_group": "Fm-3m", "property": "the electronic and static permittivities, Born charges and optical vibrations at Γ", "method": {"name": "the dielectric response, starting from the crystal as relaxed in revPBE", "program": "our DFT code", "run_in": "revPBE", "as_run": ["Our DFT code calculated the response to a field and the vibrations at Γ by perturbation theory in revPBE, for the relaxed crystal, in its magnetic order and averaged over that order's domains."], "by_quantity": ["birefringence: revPBE, of the electrons alone, at long wavelengths; in size", "refractive index: revPBE, of the electrons alone, at long wavelengths"], "in_general": "Perturbation theory gives the electronic permittivity and, except in most magnets, the Born charges. Where it can't take the ground state's functional, another stands in. Harmonic vibrations give the ions' part. Against measurements, r²SCAN's electronic permittivity was typically 5% off (HSE06's 2%), at worst 31% high or 66% low, and the top frequency 3%. Across 120 crystals, r²SCAN's static permittivity was typically 4% off below 20, and 21% above. Our DFT code gives the electrons' response and force constants. A repeat uses VASP. Our own scripts take slopes where runs give only forces or Berry phases, impose symmetry and sum rules, find the modes, and apply Gonze and Lee's formulas.", "caveats": ["In our tests r²SCAN's ε∞ was 7% above measurement in GaAs, but 29% in Cu₂O, whose band edge has d states."]}, "notes": ["Our DFT code calculated the response to a field and the vibrations at Γ by perturbation theory in revPBE, for the relaxed crystal, in its magnetic order and averaged over that order's domains."], "caution": "Some of these results are doubtful; see the notes after them.", "structure": {"cell": {"a": 4.227}, "sites": [["Ni", "4a", 0, 0, 0], ["O", "4b", 0.5, 0.5, 0.5]], "relaxed_in": "revPBE", "starting_structure": "a measured one from the Crystallography Open Database"}, "values": {"electronic_permittivity": 15.43, "static_permittivity": 27.3, "refractive_index": 3.928, "birefringence": 0, "lowest_optical_vibration_at_Γ_in_cm⁻¹": 314, "highest_vibration_at_Γ_without_the_longitudinal_shift_in_cm⁻¹": 314, "highest_vibration_at_Γ_with_the_longitudinal_shift_in_cm⁻¹": 418}, "notes_on_the_results": {"notes": ["Electronic permittivity ε∞, with the ions held: 15.43. Well below the gap and above the vibrations, the mean gives a refractive index of 3.928. In revPBE, whose gaps are usually too narrow, the least direct gap is only 1.15 eV, so the index and the figures that follow from it may be too large. In our tests r²SCAN's ε∞ was 7% above measurement in GaAs, but 29% in Cu₂O, whose band edge has d states.", "Born charges in e, as means over directions: Ni +2.38, O −2.38.", "Static permittivity, with the ions free and the cell held: 27.3. The ions' part comes from the vibration at 314 cm⁻¹, whose kinetic energy is 79% O and 21% Ni.", "Optical vibrations at Γ, without the longitudinal shift, in cm⁻¹: 314* (×3). Those marked * are infrared-active. With the field that a long polar wave brings, the highest frequency in any direction is 418 cm⁻¹."], "on_the_method": {"caveats": ["In revPBE, whose gaps are usually too narrow, the least direct gap is only 1.15 eV, so the index and the figures that follow from it may be too large."]}}, "run_times": {"this_calculation": ["Our DFT code, revPBE DFPT Γ-point phonons, permittivity and Born charges with their ground state (4 atoms, 784 k-points, 784-point k-mesh for the field's response in a reduced basis, spin-polarised): 3.0 min on 16 vCPUs (Intel Xeon)."]}}